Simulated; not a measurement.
{"formula": "Ca2Y3Mg2", "space_group": "Cmmm", "property": "orbital make-up of the electronic states", "method": {"name": "r²SCAN, with Löwdin's projections of the states", "program": "our DFT code", "known_error": "In our tests on 61 crystals, our DFT code and VASP agreed within 0.05 eV on a centre and 1 point on a share nine times in ten, but another choice of orbitals often changes a share by 10 to 60% of itself, and typically moves a centre by 0.1 eV, or by 0.3 for an early metal's d and 0.7 for a metal's p."}, "notes": ["Our DFT code projects the states on free atoms' orbitals, made orthogonal by Löwdin's method, and our own script averages over energy, so counts and shares are approximate."], "caution": "Some of these results are doubtful; see the notes after them.", "structure": {"cell": {"a": 3.841, "b": 32.317, "c": 3.721}, "sites": [["Ca", "4i", 0, 0.1987, 0], ["Y", "2c", 0.5, 0, 0.5], ["Y", "4i", 0, 0.0738, 0], ["Mg", "4j", 0, 0.3668, 0.5]], "relaxed_in": "r²SCAN", "starting_structure": "a calculated one from the Alexandria database"}, "values": {"filled_shells": null, "shares_at_the_fermi_level_percent": null}, "ground_state": {"method": "r²SCAN", "program": "our DFT code", "energy_above_hull_meV_per_atom": 78, "magnetic_order": "ferromagnetic", "kind_of_order_is_decided_in_this_method": false}, "notes_on_the_results": {"notes": ["A run for this analysis departs from the ground state's: a moment differs by 0.34 μB. So one of the two isn't converged, or they are in different states. For that reason its figures, which follow, don't count as the crystal's values. Filled states per atom, of the shells that this analysis covers, with their centre, and in brackets their mean energies around the 10% and the 90% mark: Y 4d, 2.2 electrons at −0.91 eV (−2.27 to −0.17). Energies are from the Fermi level, and states are counted down to −17 eV. A shell may have gaps between its marks, and a little weight in a distant band can pull either one far out. The d shell of Y is wide enough to take in part of its neighbours' states, so its count can be too high.", "A run for this analysis departs from the ground state's: a moment differs by 0.34 μB. So one of the two isn't converged, or they are in different states. For that reason its figures, which follow, don't count as the crystal's values. States at the Fermi level, per eV and per atom of each element: Ca 3d 0.849 and Y 4d 1.435. So the states there are 22% Ca 3d, 56% Y 4d and 21% in other orbitals. The d shells of Ca and Y are wide enough to take in part of their neighbours' states, so their shares can be too high. All the states, of both spins, per eV and atom: 1.091 at the Fermi level. Below it they average 1.142 over 0.3 eV and 0.879 over 1.5 eV, and above it 1.214 and 0.999. Within 1.5 eV of the Fermi level, and averaged over about 0.1 eV, that density is highest (1.30) at −0.25 eV. It is lowest (0.52) at the lower end of that range.", "The remaining notes are on the crystal's structure and ground state.", "The magnetic order is undecided, since the lowest states are too close to rank with confidence. DFT often gives a metal weak moments that the real one lacks, so this one's may not be real."]}, "run_times": {"this_property": ["Our DFT code, r²SCAN single point with density of states, 8 runs (7 atoms, 5,202-point k-mesh for the density of states, spin-polarised): from 2.1 min (810 k-points) to 5.2 min (14×14×14 k-mesh) on 16 vCPUs (AMD EPYC), summing to 28 min.", "Of these, the runs added for the analysis of the shells (methods run: r²SCAN) used 3.7 vCPU-hours.", "Of these, the runs added for the analysis of the Fermi level (methods run: r²SCAN) used 3.9 vCPU-hours.", "A calculation may also rest on runs that weren't added for it."]}}